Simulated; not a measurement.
{"formula": "La2Pt4P3", "space_group": "I-4m2", "property": "relaxed structure and formation energy", "method": {"name": "r²SCAN", "program": "our DFT code", "known_error": "On compounds other than oxides and halides in our tests, it missed measured formation enthalpies by 0.06 eV per atom and volumes by 1.6% on average. Its competing phases and elements may have used any of our builds. Put on one zero, their energies agreed within 0.13 meV per atom in nine of ten, but about one magnetic run in fifty ended in another state."}, "notes": ["A learned potential took the relaxation's first steps, and DFT finished it. No distortion of lower symmetry was looked for, except any that an order of spins or orbitals brings, so the crystal may be unstable against one.", "The values with spin–orbit coupling rest on a further run, with no atom moved. All the others leave it out. In our tests on six compounds, our DFT code and VASP differed by 0.01 eV per atom on average in the coupling's effect on the formation energy.", "The hull is built from a list of measured and predicted phases of these elements, in the same method. Most of those were relaxed by a learned potential and then loosely by DFT, which in a few left the potential's cell as it was.", "In our tests the cohesive energies of 22 transition metals missed by 0.4 eV per atom on average, and a compound carries its elements' errors in proportion.", "The states at the Fermi level are averaged over about 0.1 eV.", "A label such as Pt1 counts that element's sites, in the structure's order.", "The formation energy is relative to double hcp La, fcc Pt and black P (measured enthalpies usually start from red P or else from white P, which lies higher).", "Our list of phases has no other structure of this formula, so none was compared."], "values": {"formation_energy_eV_per_atom": -1.27, "energy_above_hull_meV_per_atom": 0, "cohesive_energy_eV_per_atom": 5.8, "band_gap_eV": 0.0, "states_at_fermi_level_per_eV_per_atom": 0.26, "unenhanced_sommerfeld_coefficient_mJ_per_K2_per_mol_of_atoms": 0.62, "density_g_per_cm3": 11.24, "volume_Å3_per_atom": 18.89, "magnetic_order": "none", "formation_energy_with_spin_orbit_eV_per_atom": -1.243, "band_gap_with_spin_orbit_eV": 0.0, "states_at_fermi_level_with_spin_orbit_per_eV_per_atom": 0.27, "dimensions_of_bonding": 3, "is_polar": false, "nearest_neighbours_Å": {"Pt–P": 2.35, "La–P": 3.15}, "neighbours": {"La": "6 P (2 at 3.15 and 4 at 3.16 Å) and 9 Pt (6 at 3.24, 2 at 3.25 and 1 at 3.39 Å) [LaP₆ trigonal prism]", "Pt1": "3 P (2 at 2.35 and 1 at 2.37 Å) and 5 La (4 at 3.24 and 1 at 3.39 Å) [PtP₃ trigonal plane]", "Pt2": "4 P at 2.52 Å, 4 Pt at 2.97 Å and 4 La (2 at 3.24 and 2 at 3.25 Å)", "P1": "4 Pt at 2.35 Å and 4 La at 3.15 Å [PPt₄La₄ triangular dodecahedron]", "P2": "5 Pt (1 at 2.37 and 4 at 2.52 Å) and 4 La at 3.16 Å"}, "lowest_mixture_of_other_formulas": [{"formula": "LaPt3P", "space_group": "P4/nmm", "share_of_atoms": 0.417, "formation_energy_eV_per_atom": -1.145, "structure_is_from": "our own calculations"}, {"formula": "LaPtP", "space_group": "P6_3/mmc", "share_of_atoms": 0.417, "formation_energy_eV_per_atom": -1.553, "structure_is_from": "the Materials Project"}, {"formula": "PtP2", "space_group": "Pa-3", "share_of_atoms": 0.167, "formation_energy_eV_per_atom": -0.794, "structure_is_from": "the Materials Project"}], "energy_above_that_mixture_meV_per_atom": -13}, "structure": {"cell": {"a": 4.203, "c": 19.248}, "sites": [["La", "4e", 0, 0, 0.1283], ["Pt", "4e", 0, 0, 0.3046], ["Pt", "4f", 0, 0.5, 0.5002], ["P", "2c", 0, 0.5, 0.25], ["P", "4e", 0, 0, 0.4278]], "relaxed_in": "r²SCAN", "before_relaxation": {"source": "a guess, made by putting other elements into another crystal's structure, and relaxing or resizing it with learned potentials", "space_group": "I-4m2", "cell": {"a": 4.191, "c": 19.416}, "sites": [["La", "4e", 0, 0, 0.1307], ["Pt", "4e", 0, 0, 0.3058], ["Pt", "4f", 0, 0.5, 0.5003], ["P", "2c", 0, 0.5, 0.25], ["P", "4e", 0, 0, 0.4283]]}}, "notes_on_the_results": {"notes": ["Through its 6 P, La shares faces with 2 La, edges with 2 La and 9 Pt, and corners with 8 La (La–P–La 124 to 140°) and 10 Pt. Through its 3 P, Pt1 shares edges with 5 La, and corners with 2 La and 10 Pt (Pt–P–Pt 102 to 127°). Through its 4 P, Pt2 shares edges with 4 La and 6 Pt, and corners with 8 La and 4 Pt (Pt–P–Pt 123 to 124°).", "The relaxed crystal is itself among the listed phases, one built by analogy with a form of Sm₂Pt₄P₃.", "No lower state came from starting with parallel spins."]}, "run_times": {"relaxation_and_ground_state": ["The learned potential PET-MAD, first guess at the structure, which DFT may not use (9 atoms): 14 s on 4 vCPUs (AMD EPYC).", "Our DFT code, r²SCAN single point, 5 runs (9 atoms): from 14 s (243 k-points, light settings) to 24 s (576 k-points) on 4 vCPUs (AMD EPYC), summing to 1.7 min.", "Our DFT code, r²SCAN relaxation (9 atoms, 243 k-points, 6 steps): 22 s on 4 vCPUs (AMD EPYC).", "Our DFT code, r²SCAN single point with band energies (9 atoms, 256 k-points, bands at 157 k-points): 18 s on 16 vCPUs (AMD EPYC).", "Our DFT code, r²SCAN single point with density of states (9 atoms, 147 k-points, 1,176-point k-mesh for the density of states): 26 s on 4 vCPUs (AMD EPYC).", "Our DFT code, r²SCAN+SOC single point with density of states (9 atoms, 147 k-points, 1,176-point k-mesh for the density of states): 34 s on 16 vCPUs (AMD EPYC).", "Together these used 25 vCPU-minutes."]}}